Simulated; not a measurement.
{"formula": "Ca2Pd4Sn3Sb", "space_group": "P-4m2", "property": "electric field gradients and quadrupole couplings", "method": {"name": "r²SCAN", "program": "our DFT code", "known_error": "In our tests on 74 crystals, 83 quadrupole couplings of various elements lay typically 10% from the measured ones, and within 25% four times in five, though small ones can be far off."}, "notes": ["The gradients are for atoms at rest. Vzz is the tensor's principal value of largest size. A coupling is the size of eQVzz/h, for the isotope's tabulated quadrupole moment Q (Stone, IAEA, INDC(NDS)-0833, 2021). A site's number counts its element's sites in the structure's order.", "Spin–orbit coupling is left out, which can move the gradients at and beside Sn and Sb. In our tests it moved some heavy elements' by next to nothing, and Bi's in Bi₂Se₃ by over half."], "caution": "Some of these results are doubtful; see the notes after them.", "structure": {"cell": {"a": 4.581, "c": 10.731}, "sites": [["Ca", "2g", 0, 0.5, 0.2427], ["Pd", "1a", 0, 0, 0], ["Pd", "1b", 0.5, 0.5, 0], ["Pd", "2g", 0, 0.5, 0.6334], ["Sn", "1c", 0.5, 0.5, 0.5], ["Sn", "2g", 0, 0.5, 0.8764], ["Sb", "1d", 0, 0, 0.5]], "relaxed_in": "r²SCAN", "starting_structure": "a calculated one from the Alexandria database"}, "values": {"sites": {"Ca": {"Vzz_1e21_V_per_m2": 0.47, "asymmetry": 0.82, "isotope": "43Ca", "quadrupole_coupling_size_MHz": 0.463, "highest_NQR_line_MHz": 0.092}, "Pd1": {"Vzz_1e21_V_per_m2": 3.08, "asymmetry": 0.0, "isotope": "105Pd", "quadrupole_coupling_size_MHz": 49.1, "highest_NQR_line_MHz": 14.7}, "Pd2": {"Vzz_1e21_V_per_m2": 3.43, "asymmetry": 0.0, "isotope": "105Pd", "quadrupole_coupling_size_MHz": 54.8, "highest_NQR_line_MHz": 16.4}, "Pd3": {"Vzz_1e21_V_per_m2": 2.12, "asymmetry": 0.42, "isotope": "105Pd", "quadrupole_coupling_size_MHz": 33.8, "highest_NQR_line_MHz": 9.81}, "Sn1": {"Vzz_1e21_V_per_m2": -17.1, "asymmetry": 0.0}, "Sn2": {"Vzz_1e21_V_per_m2": -1.4, "asymmetry": 0.41}, "Sb": {"Vzz_1e21_V_per_m2": -15.5, "asymmetry": 0.0, "Vzz_axis": "along c", "isotope": "121Sb", "quadrupole_coupling_size_MHz": 204, "highest_NQR_line_MHz": 61.1}}}, "ground_state": {"method": "r²SCAN", "program": "our DFT code", "energy_above_hull_meV_per_atom": 65, "magnetic_order": "none"}, "notes_on_the_results": {"notes": ["By Löwdin's projections, Sb's p orbital along the axis of Vzz holds 1.32 electrons, and the two across it 1.08 each on average. These counts move charge from anions to cations, so they compare only between sites with like neighbours, and to about 0.03 electron. In our tests such counts followed large changes of a gradient, but not always those of about 10%.", "The gradient at Pd1, Pd2 and Pd3 is what is left of large parts that cancel. In our repeats of gradients over 0.3 × 10²¹ V/m² that passed our other checks, our DFT code's and VASP's sizes differed by over a quarter at 3 of 36 sites of Pd and 12 of 55 of Pt.", "At Ca, Pd1, Pd2, Pd3, Sn1 and Sn2, a coarser mesh of k-points may change the gradient by up to a quarter, or by 0.04 × 10²¹ V/m² where it is small.", "Where the asymmetry is near 1, Vzz's sign and axis say little."]}, "run_times": {"this_property": ["Our DFT code, r²SCAN single point with electric field gradients (10 atoms, 1,690 k-points): 28 s on 16 vCPUs (Intel Xeon).", "Our DFT code, r²SCAN single point with electric field gradients (10 atoms, 784 k-points): 73 s on 4 vCPUs (Intel Xeon).", "Our DFT code, r²SCAN single point (10 atoms, 384 k-points): 57 s on 4 vCPUs (Intel Xeon).", "Together these used 16 vCPU-minutes."]}}